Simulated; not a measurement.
{"formula": "HfNi9Ga2", "space_group": "P4/mmm", "property": "magnetic ground state among collinear orders", "method": {"name": "r²SCAN", "program": "dft", "known_error": "On metals of V to Ni other than oxides and halides in our tests, it told rightly whether a magnet has a net moment or is an antiferromagnet in 82 of 96, made strong magnets' net moments 14% too large on average, and gave moments to 13 of 22 that have no magnetic order. Its competing phases and elements may have used any of our builds. Put on one zero, their energies agreed within 0.13 meV per atom in nine of ten, but about one magnetic run in fifty ended in another state."}, "notes": ["The moments are spins alone, and a site's is that within a sphere whose radius is about 0.4 of its atom's shortest bond.", "A label such as Ni2 counts that element's sites, in the structure's order.", "The values with spin–orbit coupling rest on a further run, with no atom moved and the spins started along c. All the others leave it out.", "Moments that are too large can reverse the polarisation's sign, as they do in iron.", "In our tests r²SCAN made most magnetic metals' net moments too large, a few by over half. A weak moment can be several times too large, and even a large one may not be real."], "caution": "Some of these results are doubtful; see the notes after them.", "structure": {"cell": {"a": 3.613, "c": 10.641}, "sites": [["Hf", "1a", 0, 0, 0], ["Ni", "1c", 0.5, 0.5, 0], ["Ni", "2e", 0, 0.5, 0.5], ["Ni", "2h", 0.5, 0.5, 0.3389], ["Ni", "4i", 0, 0.5, 0.1776], ["Ga", "2g", 0, 0, 0.3391]], "relaxed_in": "r²SCAN", "starting_structure": "a calculated one, made by putting other elements into a structure from the Materials Project or the Crystallography Open Database and relaxing it with the learned potential PET-OMat"}, "values": {"magnetic_order": "ferromagnetic", "kind_of_order_is_decided_in_this_method": false, "net_moment_μB_per_formula_unit": 1.65, "magnetisation_T": 0.14, "site_moments_μB": {"Hf": -0.04, "Ni2": 0.34, "Ni3": 0.34, "Ni4": 0.17}, "spin_polarisation_at_fermi_level_percent": -71, "with_spin_orbit": {"sizes_of_spin_moments_μB": {"Ni": {"from": 0.0, "to": 0.31}}, "net_spin_moment_μB_per_formula_unit": 1.41}, "without_it_on_the_same_k_points": {"sizes_of_spin_moments_μB": {"Ni": {"from": 0.0, "to": 0.31}}, "net_spin_moment_μB_per_formula_unit": 1.41}, "list_of_orders": [{"order": "parallel spins", "energy_meV_per_magnetic_atom": 0}, {"order": "spins opposed in none of the Ni3–Ni3 pairs at 3.43 Å and 1/5 at 7.22 Å (0.3 μB on only half of the Ni)", "energy_meV_per_magnetic_atom": 1.2}, {"order": "spins opposed in all of the Ni3–Ni3 pairs at 3.43 Å and 1/5 at 7.22 Å (0.2 μB on only 3/4 of the Ni)", "energy_meV_per_magnetic_atom": 17.4}, {"order": "no moments", "energy_meV_per_magnetic_atom": 25}]}, "ground_state": {"method": "r²SCAN", "program": "dft", "energy_above_hull_meV_per_atom": 4}, "notes_on_the_results": {"notes": ["By their coarse meshes of k-points, the list's energies can be several meV off.", "The polarisation is averaged over about 0.1 eV, and is negative since it favours the minority spin.", "The magnetic order is undecided, since the lowest states are too close to rank with confidence. One of them has opposed spins and no net moment, and the values are for another.", "This is the lowest state found from 19 collinear starts. The list's distances and energies, per magnetic atom, are from rougher runs with fewer k-points, on the structure relaxed from parallel spins. With the full k-points, and relaxed only where that promised a gain, the best other state lies 1.8 meV per magnetic atom higher. The atoms that count as magnetic here are 4/9 of the Ni."]}}